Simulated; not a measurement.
{"formula": "YNiCu", "space_group": "Pmma", "property": "orbital make-up of the electronic states", "method": {"name": "r²SCAN, with Löwdin's projections of the states", "program": "our DFT code", "known_error": "In our tests on 61 crystals, our DFT code and VASP agreed within 0.05 eV on a centre and 1 point on a share nine times in ten, but another choice of orbitals often changes a share by 10 to 60% of itself, and typically moves a centre by 0.1 eV, or by 0.3 for an early metal's d and 0.7 for a metal's p."}, "notes": ["Our DFT code projects the states on free atoms' orbitals, made orthogonal by Löwdin's method, and our own script averages over energy, so counts and shares are approximate.", "A shell's centre is the mean energy of the middle 80% of its filled states, over all its element's atoms, and its marks are the means around their 10% and 90% points. Its count includes its share of the bonds, so a formally empty shell has one too.", "Energies are from the Fermi level, and states are counted down to −12 eV, or −17 for Y 4d. A shell may have gaps between its marks, so its centre is a mean and needn't be a level. Weight in a distant band can pull a mark far out, and the centre too.", "Densities of states are of both spins, and are converged to about 5%, except beside narrow peaks and in dips. Those at the Fermi level are averaged over about 0.1 eV, so beside a steep edge they take in its tail.", "The rest of the states lies in shells that aren't named, such as most elements' outer s, or in no orbital, as between the atoms. Most metals' empty p shells aren't projected on, so their neighbours' counts and shares take in part of that weight.", "The d shell of Y is wide enough to take in part of the neighbours' states, so its weight in the filled states and at the Fermi level can be too high."], "values": {"filled_shells": {"Y 4d": {"electrons_per_atom": 2.2, "centre_eV": -2.5, "lower_mark_eV": -4.5, "upper_mark_eV": -0.4}, "Ni 3d": {"electrons_per_atom": 8.9, "centre_eV": -1.9, "lower_mark_eV": -3.1, "upper_mark_eV": -0.8}, "Cu 3d": {"electrons_per_atom": 9.7, "centre_eV": -3.23, "lower_mark_eV": -4.0, "upper_mark_eV": -2.2}}, "states_at_the_fermi_level_per_eV_per_atom": 0.68, "mean_states_per_eV_per_atom_in_ranges_from_the_fermi_level": {"−1.5 to 0 eV": 1.0, "−0.3 to 0 eV": 0.55, "0 to 0.3 eV": 0.67, "0 to 1.5 eV": 0.76}, "shares_at_the_fermi_level_percent": {"Y 4d": 40, "Ni 3d": 27, "Cu 3d": 4, "the rest": 29}, "states_at_the_fermi_level_per_eV_per_atom_of_its_element": {"Y 4d": 0.81, "Ni 3d": 0.54, "Cu 3d": 0.09}}, "structure": {"cell": {"a": 3.997, "b": 3.683, "c": 7.195}, "sites": [["Y", "2e", 0.25, 0, 0.2338], ["Ni", "2f", 0.25, 0.5, 0.9189], ["Cu", "2f", 0.25, 0.5, 0.5898]], "relaxed_in": "r²SCAN", "starting_structure": "a calculated one from the Alexandria database"}, "ground_state": {"method": "r²SCAN", "program": "our DFT code", "energy_above_hull_meV_per_atom": 24, "magnetic_order": "none"}, "notes_on_the_results": {"notes": ["Within 1.5 eV of the Fermi level the density of states, per eV and atom and averaged over about 0.1 eV, is highest (1.86) at the lower end of that range. Within 1.5 eV of the Fermi level it is lowest (0.51) at −0.20 eV.", "The remaining notes are on the crystal's structure and ground state.", "The crystal's relaxation began in space group P2/m with 6 atoms in the primitive cell, and ended within 0.03 Å of the higher symmetry of space group Pmma."]}, "run_times": {"this_property": ["Our DFT code, r²SCAN single point with density of states (6 atoms, 450 k-points, 2,754-point k-mesh for the density of states): 25 s on 16 vCPUs (AMD EPYC)."]}}